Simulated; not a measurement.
{"formula": "KAgZrSeS2", "space_group": "P2_1/m", "property": "lattice thermal conductivity", "of": {"temperature_K": 300}, "method": {"name": "the phonons' Boltzmann equation with three-phonon, four-phonon and isotope scattering, and wave-like tunnelling between branches, on forces from r²SCAN", "program": "The DFT code, phono3py 4.13 and FourPhonon 1.3, with our own scripts for the force constants", "known_error": "In our test of r²SCAN near 300 K on 7 crystals with such strongly damped phonons, it was typically a factor of 1.4 from the measured value, and mostly too low."}, "notes": ["Se and S are ordered here on sites with like surroundings, over which a real sample may mix them at random. The conductivity is the ordered model's. Scattering by disorder is left out, so the disordered alloy's may be several times lower, above all where it mixes unlike masses.", "The conductivity is a mean over directions, for the perfect lattice as it is at 0 K, whether or not that survives to this temperature.", "The force constants were fitted to the forces in 118 randomly displaced supercells, with Born charges found by perturbation theory with r²SCAN.", "The strongest bonds set the cubic forces' share, which says little of a loosely held atom.", "The carriers' medians are weighted by the heat that each mode carries, and that of the free path needn't be the product of the other two. These medians follow whichever modes still carry the heat, so more scattering can raise them.", "The carriers' speed along a direction is only its part that way, and the figures that name no direction are of the mean.", "Branches are counted from the lowest at each wavevector.", "The phonons' mesh has 735 wavevectors, and a listed mode's share of the heat is that of all its equivalent wavevectors together. The modes nearest Γ also stand for the longer waves that the mesh misses, so their shares, and those of the lowest frequencies, depend on the mesh.", "Tunnelling between branches is in the conductivity, and is left out of the shares of the heat and of the medians.", "Wavevectors q are in the reciprocal axes of the conventional cell.", "The remaining notes are on the crystal's structure and ground state.", "r²SCAN puts Cu's and Ag's filled d levels too high, so such a compound's gap is typically 0.6 to 1.1 eV too narrow, and can close."], "caution": "Some of these results are doubtful; see the notes after them.", "values": {"conductivity_W_per_m_K": 1.1, "conductivity_by_axis_W_per_m_K": {"a": 0.67, "b": 1.6, "c": 0.84}, "principal_conductivities_W_per_m_K": [0.51, 1.2, 1.6], "isotopically_pure_conductivity_W_per_m_K": 1.1, "conductivity_in_100_nm_grains_W_per_m_K": 0.87, "conductivity_by_axis_within_one_100_nm_grain_W_per_m_K": {"a": 0.49, "b": 1.4, "c": 0.6}, "frequency_below_which_heat_is_carried_in_100_nm_grains_cm-1": {"50%": 36, "90%": 176}, "percent_of_heat_by_the_lowest_three_branches_in_100_nm_grains": 61, "lattice_thermal_diffusivity_mm2_per_s": 0.7, "isochoric_heat_capacity_MJ_per_m3_K": 1.6, "heat_carriers": {"median_free_path_nm": 24, "median_speed_km_per_s": 2.1, "median_lifetime_ps": 12, "percent_of_heat_capacity_that_carries_half_the_heat": 0.47}, "heat_carriers_along_the_best_direction": {"median_speed_km_per_s": 1.7, "median_lifetime_ps": 6.3, "percent_of_heat_capacity_that_carries_half_the_heat": 0.94}, "heat_carriers_along_the_worst_direction": {"median_speed_km_per_s": 1.3, "median_lifetime_ps": 18, "percent_of_heat_capacity_that_carries_half_the_heat": 0.13}, "frequency_below_which_heat_is_carried_cm-1": {"50%": 31, "90%": 141}, "percent_of_heat_by_frequency_cm-1": {"0 to 25": 37, "25 to 50": 35, "50 to 75": 4, "75 to 100": 7, "100 to 125": 5, "125 to 150": 2, "150 to 175": 2, "175 to 200": 2, "200 to 225": 1, "over 225": 4}, "percent_of_heat_by_branch": {"1": 21, "2": 21, "3": 28, "4": 2, "5": 2, "6": 1, "7 to 36": 24}, "modes_that_carry_the_most_heat": [{"branch": 3, "at": "q = (1/7, 0, 0)", "equivalent_wavevectors": 2, "frequency_cm-1": 20, "speed_km_per_s": 4.1, "lifetime_ps": 56, "percent_of_heat": 7.3}, {"branch": 3, "at": "q = (0, 1/15, 0)", "equivalent_wavevectors": 2, "frequency_cm-1": 25, "speed_km_per_s": 3.9, "lifetime_ps": 30, "percent_of_heat": 3.6}, {"branch": 3, "at": "q = (0, 1/15, 1/7)", "equivalent_wavevectors": 4, "frequency_cm-1": 33, "speed_km_per_s": 4.0, "lifetime_ps": 13, "percent_of_heat": 2.6}, {"branch": 3, "at": "q = (0, 0, 1/7)", "equivalent_wavevectors": 2, "frequency_cm-1": 22, "speed_km_per_s": 4.3, "lifetime_ps": 20, "percent_of_heat": 2.5}, {"branch": 3, "at": "q = (1/7, 1/15, 0)", "equivalent_wavevectors": 4, "frequency_cm-1": 33, "speed_km_per_s": 3.6, "lifetime_ps": 14, "percent_of_heat": 2.4}, {"branch": 2, "at": "q = (0, 1/15, 0)", "equivalent_wavevectors": 2, "frequency_cm-1": 16, "speed_km_per_s": 2.7, "lifetime_ps": 37, "percent_of_heat": 2.1}, {"branch": 1, "at": "q = (1/7, 0, 0)", "equivalent_wavevectors": 2, "frequency_cm-1": 13, "speed_km_per_s": 2.4, "lifetime_ps": 47, "percent_of_heat": 2.1}, {"branch": 2, "at": "q = (1/7, 1/15, 0)", "equivalent_wavevectors": 4, "frequency_cm-1": 20, "speed_km_per_s": 2.2, "lifetime_ps": 27, "percent_of_heat": 1.8}], "heat_capacity_weighted_anharmonic_linewidth_percent_of_frequency": 5.0, "cubic_forces_at_classical_thermal_displacements_percent_of_harmonic": 21, "four_phonon_percent_of_heat_carrying_phonons_scattering": 12, "tunnelling_percent_of_conductivity": 15}, "structure": {"cell": {"a": 8.313, "b": 3.88, "c": 9.579, "beta": 108.85}, "sites": [["K", "2e", 0.2264, 0.25, 0.2522], ["Ag", "2e", 0.0742, 0.25, 0.6056], ["Zr", "2e", 0.6814, 0.25, 0.1544], ["Se", "2e", 0.7272, 0.25, 0.4424], ["S", "2e", 0.1224, 0.25, 0.8756], ["S", "2e", 0.5398, 0.25, 0.8666]], "relaxed_in": "r²SCAN", "starting_structure": "a calculated one from the Open Quantum Materials Database"}, "ground_state": {"method": "r²SCAN", "program": "dft", "energy_above_hull_meV_per_atom": 0, "magnetic_order": "none"}, "notes_on_the_results": {"notes": ["The direction of the lowest principal value lies 28° from a.", "The conductivity would be 12% higher without four-phonon scattering, and 1% lower in the relaxation-time approximation.", "Our own correction for the longest sound waves, which phono3py's mesh samples poorly, gives 14% of the conductivity.", "The grains' walls are taken to scatter every phonon. The conductivity in grains includes 0.17 W/(m K) of tunnelling, which was calculated again with the walls' scattering added to the modes' widths. The values by axis within one grain include tunnelling.", "Tunnelling isn't calculated again for the mean values without four-phonon scattering and with one isotope of each element, but is held at 0.17 W/(m K).", "By the fitted force constants, the lowest optical mode at Γ is 48 cm⁻¹, with 42% of its kinetic energy on Ag, 20% on K, 17% on Zr and 14% on Se; and the lowest mode of the waves that double the cell, at q = (1/2, 0, 1/2), is 18 cm⁻¹, with 32% of its kinetic energy on Ag, 25% on Se, 25% on Zr and 14% on S. Under 40 cm⁻¹ the fit can be off by tens of cm⁻¹, and can hide a weak instability. A mode can be low because its atoms are heavy, so these shares needn't show which atom is held most loosely.", "At 300 K its phonons are strongly damped. Heat then also shifts their frequencies, which is left out, and can change the value by a third or more.", "A separate calculation of its harmonic spectrum, by frozen waves, found no imaginary mode at its own wavevectors."]}, "run_times": {"this_property": ["Drawing of randomly displaced supercells: 2 s on 4 vCPUs (AMD EPYC).", "r²SCAN single point, 98 runs: from 7 s (48 atoms, 5 k-points) to 45 s (60 atoms, 10 k-points) on 16 vCPUs, summing to 24 min.", "r²SCAN single point, 24 runs (36 atoms, 2×2×2 k-mesh): 25 to 42 s each on 4 vCPUs (Intel Xeon), summing to 13 min.", "r²SCAN DFPT permittivity and Born charges with their ground state (12 atoms, 140 k-points, further k-points of its own for the field's response): 76 s on 16 vCPUs (Intel Xeon).", "phono3py and FourPhonon, phonon Boltzmann transport with three-phonon scattering and randomly sampled four-phonon processes, after a fit of force constants to given forces (12 atoms, 735 three-phonon q-points): 6.0 min on 16 vCPUs (Intel Xeon).", "Together these used 9.3 vCPU-hours."]}}